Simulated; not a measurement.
{"formula": "Sr2NdSbO6", "space_group": "P2_1/c", "property": "lattice thermal conductivity", "of": {"temperature_K": 600}, "method": {"name": "the phonons' Boltzmann equation with three-phonon, four-phonon and isotope scattering, and wave-like tunnelling between branches, on forces from r²SCAN", "program": "Our DFT code, phono3py 4.13 and FourPhonon 1.3, with our own scripts for the force constants", "known_error": "In our test of r²SCAN near 300 K on 7 crystals with such strongly damped phonons, it was typically a factor of 1.4 from the measured value, and mostly too low."}, "notes": ["The crystal is taken as perfectly ordered, and any mixing of its elements on one kind of site, as in a solid solution, would usually lower the conductivity, and greatly if their masses differ widely.", "The conductivity is a mean over directions, for the perfect lattice as it is at 0 K, whether or not that survives to this temperature.", "The force constants were fitted to the forces in 70 randomly displaced supercells, with Born charges found by perturbation theory in our DFT code with r²SCAN.", "The strongest bonds set the cubic forces' share, which says little of a loosely held atom.", "The carriers' medians are weighted by the heat that each mode carries, and that of the free path needn't be the product of the other two. These medians follow whichever modes still carry the heat, so more scattering can raise them.", "Branches are counted from the lowest at each wavevector.", "The phonons' mesh has 405 wavevectors, and a listed mode's share of the heat is that of all its equivalent wavevectors together. The modes nearest Γ also stand for the longer waves that the mesh misses, so their shares, and those of the lowest frequencies, depend on the mesh. The four-phonon rates are sampled at random, so the lifetime and share of a mode that is scattered mostly that way can be far off.", "Tunnelling between branches is in the conductivity, and is left out of the shares of the heat and of the medians.", "The 4f levels of Nd, which scatter phonons and hold heat in a real crystal, are left out.", "Wavevectors q are in the reciprocal axes of the conventional cell.", "Our tests of these vibrations against measurement had no crystal with a partly filled 4f shell in the core.", "The values leave out spin–orbit coupling.", "The remaining notes are on the crystal's structure and ground state.", "Nd is calculated as trivalent, with its 4f electrons held in the core, so their moment and levels are left out. Its PAW file is pslibrary's, regenerated with an added f projector that was set by agreement with VASP.", "The gap in r²SCAN is usually too narrow, but the 4f levels that are left out, above all Pr's and Tb's, can really lie inside a wide gap, and make the real one narrower still.", "The ground state's values with spin–orbit coupling are our DFT code's without it, plus the changes that VASP finds in r²SCAN, since our DFT code can't add it with our PAW files that hold 4f electrons in the core."], "caution": "Some of these results are doubtful; see the notes after them.", "values": {"conductivity_W_per_m_K": 1.6, "conductivity_by_axis_W_per_m_K": {"a": 1.6, "b": 1.6, "c": 1.5}, "principal_conductivities_W_per_m_K": [1.5, 1.6, 1.7], "isotopically_pure_conductivity_W_per_m_K": 1.6, "conductivity_in_100_nm_grains_W_per_m_K": 1.4, "conductivity_by_axis_within_one_100_nm_grain_W_per_m_K": {"a": 1.4, "b": 1.4, "c": 1.4}, "frequency_below_which_heat_is_carried_in_100_nm_grains_cm-1": {"50%": 61, "90%": 339}, "percent_of_heat_by_the_lowest_three_branches_in_100_nm_grains": 59, "lattice_thermal_diffusivity_mm2_per_s": 0.6, "isochoric_heat_capacity_MJ_per_m3_K": 2.64, "heat_carriers": {"median_free_path_nm": 9.7, "median_speed_km_per_s": 2.9, "median_lifetime_ps": 3.2, "percent_of_heat_capacity_that_carries_half_the_heat": 0.44}, "frequency_below_which_heat_is_carried_cm-1": {"50%": 56, "90%": 248}, "percent_of_heat_by_frequency_cm-1": {"0 to 100": 72, "100 to 200": 16, "200 to 300": 3, "300 to 400": 2, "400 to 500": 1, "500 to 600": 5, "over 600": 1}, "percent_of_heat_by_branch": {"1": 20, "2": 22, "3": 23, "4": 3, "5": 2, "6": 1, "7 to 60": 29}, "modes_that_carry_the_most_heat": [{"branch": 3, "at": "q = (0, 1/9, 0)", "equivalent_wavevectors": 2, "frequency_cm-1": 37, "speed_km_per_s": 5.8, "lifetime_ps": 9.3, "percent_of_heat": 3.5}, {"branch": 3, "at": "q = (0, 0, 1/5)", "equivalent_wavevectors": 2, "frequency_cm-1": 50, "speed_km_per_s": 6.1, "lifetime_ps": 6.5, "percent_of_heat": 3.2}, {"branch": 3, "at": "q = (1/9, 0, 0)", "equivalent_wavevectors": 2, "frequency_cm-1": 43, "speed_km_per_s": 5.4, "lifetime_ps": 8.2, "percent_of_heat": 3.2}, {"branch": 2, "at": "q = (0, 1/9, 0)", "equivalent_wavevectors": 2, "frequency_cm-1": 23, "speed_km_per_s": 3.6, "lifetime_ps": 20, "percent_of_heat": 2.9}, {"branch": 3, "at": "q = (0, 1/9, 1/5)", "equivalent_wavevectors": 4, "frequency_cm-1": 60, "speed_km_per_s": 5.7, "lifetime_ps": 3.8, "percent_of_heat": 2.7}, {"branch": 3, "at": "q = (1/9, 1/9, −1/5)", "equivalent_wavevectors": 4, "frequency_cm-1": 57, "speed_km_per_s": 5.6, "lifetime_ps": 3.9, "percent_of_heat": 2.6}, {"branch": 3, "at": "q = (1/9, 1/9, 0)", "equivalent_wavevectors": 4, "frequency_cm-1": 61, "speed_km_per_s": 5.9, "lifetime_ps": 3.2, "percent_of_heat": 2.4}, {"branch": 3, "at": "q = (1/9, 0, −1/5)", "equivalent_wavevectors": 2, "frequency_cm-1": 43, "speed_km_per_s": 5.7, "lifetime_ps": 5.7, "percent_of_heat": 2.4}], "heat_capacity_weighted_anharmonic_linewidth_percent_of_frequency": 6.8, "cubic_forces_at_classical_thermal_displacements_percent_of_harmonic": 21, "four_phonon_percent_of_heat_carrying_phonons_scattering": 20, "tunnelling_percent_of_conductivity": 36}, "structure": {"cell": {"a": 5.883, "b": 6, "c": 10.21, "beta": 124.8}, "sites": [["Sr", "4e", 0.2612, 0.0418, 0.75], ["Nd", "2a", 0, 0, 0], ["Sb", "2d", 0.5, 0, 0.5], ["O", "4e", 0.1817, 0.0314, 0.2716], ["O", "4e", 0.2735, 0.6894, 0.045], ["O", "4e", 0.3669, 0.2281, 0.0513]], "relaxed_in": "r²SCAN", "starting_structure": "a calculated one from the Open Quantum Materials Database"}, "ground_state": {"method": "r²SCAN", "program": "our DFT code", "energy_above_hull_meV_per_atom": 0, "magnetic_order_without_4f_moments": "none"}, "notes_on_the_results": {"notes": ["The direction of the lowest principal value lies 18° from c.", "The conductivity would be 17% higher without four-phonon scattering, and unchanged in the relaxation-time approximation.", "Our own correction for the longest sound waves, which phono3py's mesh samples poorly, gives 11% of the conductivity.", "The grains' walls are taken to scatter every phonon. The conductivity in grains includes 0.57 W/(m K) of tunnelling, which was calculated again with the walls' scattering added to the modes' widths. The values by axis within one grain include tunnelling.", "Tunnelling isn't calculated again for the mean values without four-phonon scattering and with one isotope of each element, but is held at 0.57 W/(m K).", "By the fitted force constants, the lowest optical mode at Γ is 83 cm⁻¹, with 38% of its kinetic energy on Nd, 37% on Sr, 13% on O and 13% on Sb; and the lowest mode of the waves that double the cell, at q = (1/2, 0, 0), is 53 cm⁻¹, with 46% of its kinetic energy on Sr, 36% on Nd and 18% on O. A mode can be low because its atoms are heavy, so these shares needn't show which atom is held most loosely.", "At 600 K its phonons are strongly damped. Heat then also shifts their frequencies, which is left out, and can change the value by a third or more.", "A separate calculation of its harmonic spectrum, by frozen waves, found no imaginary mode at its own wavevectors.", "The remaining notes are on the crystal's structure and ground state.", "Learned potentials relaxed some other structures of this formula and put them higher, and DFT didn't calculate them, so one may still be lower."]}, "run_times": {"this_property": ["Drawing of randomly displaced supercells: 2 s on 4 vCPUs (Intel Xeon).", "Our DFT code, r²SCAN single point, 58 runs: from 9 s (100 atoms, 2 k-points) to 26 s (100 atoms, 6 k-points) on 16 vCPUs (AMD EPYC), summing to 14 min.", "Our DFT code, r²SCAN single point, 16 runs: from 14 s to 30 s (both of those: 60 atoms, 4 k-points) on 4 vCPUs (AMD EPYC), summing to 7.0 min.", "Our DFT code, r²SCAN DFPT permittivity and Born charges with their ground state (20 atoms, 36 k-points, 144-point k-mesh for the field's response in a reduced basis): 2.6 min on 16 vCPUs (AMD EPYC).", "phono3py and FourPhonon, phonon Boltzmann transport with three-phonon scattering and randomly sampled four-phonon processes, after a fit of force constants to given forces (20 atoms, 405 three-phonon q-points): 6.3 min on 16 vCPUs (Intel Xeon).", "Together these used 6.6 vCPU-hours."]}}